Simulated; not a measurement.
{"formula": "MgNiF5", "space_group": "C2/c", "property": "altermagnetism and spin splitting", "method": {"name": "r²SCAN+U (U = 2.4 eV on Ni)", "program": "dft", "known_error": "Its classing of a given order agreed with a second analysis for all 137 antiferromagnets in our tests, and r²SCAN overstated the largest splitting by 40% in the one metal that we set against photoemission (Yang et al., arXiv:2405.12575)."}, "notes": ["These values belong to the calculated collinear order, which may well not be the real one, and another order would have others.", "The remaining notes are on the crystal's structure and ground state.", "In our tests on five chlorides and bromides, the gap in r²SCAN with a U was up to 1.5 eV too narrow. We have tested no fluoride, whose gap may be several eV too narrow.", "r²SCAN+U can choose the wrong magnetic order, or give one to a crystal that really has none."], "caution": "Some of these results are doubtful; see the notes after them.", "values": {"is_altermagnet": true, "largest_spin_moment_within_a_sphere_μB": 0.91, "wave_type": "d", "mean_splitting_in_the_top_1_eV_of_filled_states_eV": 0.029, "mean_splitting_in_the_bottom_1_eV_of_empty_states_eV": 0.062, "largest_splitting_in_those_filled_states_eV": 0.145, "is_clearly_below_other_sorts_of_order": false, "best_other_order_less_best_altermagnet_meV_per_magnetic_atom": 0.0}, "structure": {"cell": {"a": 8.341, "b": 5.854, "c": 7.425, "beta": 117.35}, "sites": [["Mg", "4e", 0, 0.466, 0.25], ["Ni", "4a", 0, 0, 0], ["F", "4e", 0, 0.122, 0.25], ["F", "8f", 0.0264, 0.3012, 0.9585], ["F", "8f", 0.2389, 0.0382, 0.6348]], "relaxed_in": "r²SCAN+U (U = 2.4 eV on Ni)", "starting_structure": "a calculated one from the Materials Project"}, "ground_state": {"method": "r²SCAN+U", "program": "dft", "energy_above_hull_meV_per_atom": 43, "magnetic_order": "antiferromagnetic"}, "notes_on_the_results": {"notes": ["In the calculated order, spins are opposed in all of the Ni–Ni pairs at 3.71 Å and in all at 5.05 Å. The real crystal's pattern can be another.", "It is an altermagnet, of d-wave type. No translation or inversion takes one spin's atoms to the other's, but a twofold rotation does. So the two spins' bands are split, with a sign that changes across two surfaces through Γ. Of the orders that were searched, the best that isn't an altermagnet lies within 0.5 meV per Ni of it, which is too close to rank. That compares the best order of each sort on the structure and k-points of the search's rougher runs, and so leaves out what each gains by relaxing. The two oppose about the same shares of the near pairs of spins, so a list of orders by those shares may show them as one. An order that alternates from cell to cell is no altermagnet. For each of the 5 distinct ways to double the cell, the one that is most like this order was also run, with no atom moved from this order's own relaxed structure. The lowest of those, which alternates across the (100) planes, lies within 0.5 meV per Ni of it, which is too close to rank. The energy that is given for the best other order counts the lowest of the doubled cells too.", "The splittings leave out spin–orbit coupling, and are between each band and the same band of the other spin at its k-point. A mean splitting is over a mesh of 1,009 k-points that is skewed to keep off the planes where symmetry allows no splitting. The largest splitting found in the top 1 eV of the filled states is 0.15 eV, between −0.84 and −0.69 eV from the valence top, at the zone-boundary point k = (0.5, 0.5, −0.5). Bands are paired in order of energy, which understates a splitting where they cross. Here k is in the reciprocal axes of the conventional cell."]}, "run_times": {"this_property": ["r²SCAN+U single point with band energies (14 atoms, 252 k-points, bands at 504 k-points, spin-polarised): 42 s on 16 vCPUs (AMD EPYC).", "r²SCAN+U single point, 6 runs (spin-polarised): from 11 s (14 atoms, 128 k-points) to 35 s (28 atoms, 64 k-points) on 16 vCPUs (AMD EPYC), summing to 2.0 min.", "Together these used 43 vCPU-minutes."]}}